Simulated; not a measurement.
{"formula": "BaLa2Co", "space_group": "P-3m1", "property": "relaxed structure and formation energy", "method": {"name": "r²SCAN", "program": "dft", "known_error": "On alloys and other crystals with few anions or none in our tests, it missed measured formation enthalpies by 0.05 eV per atom and volumes by 1.5% on average. Its competing phases and elements may have used any of our builds. Put on one zero, their energies agreed within 0.13 meV per atom in nine of ten, but about one magnetic run in fifty ended in another state."}, "notes": ["A learned potential took the relaxation's first steps, and DFT finished it. No distortion of lower symmetry was looked for, except any that an order of spins or orbitals brings, so the crystal may be unstable against one.", "The hull is built from a list of measured and predicted phases of these elements, in the same method. Most of those were relaxed by a learned potential and then loosely by DFT, which in a few left the potential's cell as it was.", "In our tests the cohesive energies of 22 transition metals missed by 0.4 eV per atom on average, and a compound carries its elements' errors in proportion.", "The states at the Fermi level are averaged over about 0.1 eV.", "Our list of phases has no other structure of this formula, so none was compared.", "r²SCAN puts the magnetic metals Cr, Fe and Co too low in energy beside many of their compounds, so one that has been made can seem unstable, most of all where that element is among its competing phases. In our tests, the formation energies of CoSb, Co₂P, Zr₂Co, HfCo₂, FeGe, FeSi and Cr₃Si lay about 0.1 to 0.2 eV per atom above measured ones, but those of Pt's alloys with Cr or Fe (CrPt₃, FePt, FePt₃ and Fe₃Pt) lay about as far below.", "r²SCAN can give a metal moments that are too large, or that the real one lacks, and can choose the wrong order."], "structure": {"cell": {"a": 4.149, "c": 9.937}, "sites": [["Ba", "1a", 0, 0, 0], ["La", "2d", "1/3", "2/3", 0.3572], ["Co", "1b", 0, 0, 0.5]], "relaxed_in": "r²SCAN", "before_relaxation": {"source": "a calculated one from the Alexandria database", "space_group": "P-3m1", "cell": {"a": 4.145, "c": 9.925}, "sites": [["Ba", "1a", 0, 0, 0], ["La", "2d", "1/3", "2/3", 0.3546], ["Co", "1b", 0, 0, 0.5]]}}, "values": {"formation_energy_eV_per_atom": 0.042, "energy_above_hull_meV_per_atom": 86, "cohesive_energy_eV_per_atom": 3.61, "band_gap_eV": 0.0, "states_at_fermi_level_per_eV_per_atom": 0.68, "unenhanced_sommerfeld_coefficient_mJ_per_K2_per_mol_of_atoms": 1.61, "density_g_per_cm3": 5.31, "volume_Å3_per_atom": 37.04, "magnetic_order": "ferromagnetic", "kind_of_order_is_decided_in_this_method": true, "net_moment_μB_per_formula_unit": 0.53, "dimensions_of_bonding": 3, "is_polar": false, "nearest_neighbours_Å": {"La–Co": 2.78, "Ba–Ba": 4.15}, "neighbours": {"Ba": "6 Ba at 4.15 Å and 6 La at 4.28 Å [cuboctahedron]", "La": "3 Co at 2.78 Å, 9 La (3 at 3.71 and 6 at 4.15 Å) and 3 Ba at 4.28 Å", "Co": "6 La at 2.78 Å [octahedron, angles 84 to 96°]"}, "lowest_mixture_of_other_formulas": [{"formula": "La4Co", "space_group": "I4_1/amd", "share_of_atoms": 0.417, "formation_energy_eV_per_atom": -0.05, "structure_is_from": "Alexandria"}, {"formula": "LaCo", "space_group": "P6_3/mmc", "share_of_atoms": 0.333, "formation_energy_eV_per_atom": -0.07, "structure_is_from": "our own calculations"}, {"formula": "Ba", "share_of_atoms": 0.25}], "energy_above_that_mixture_meV_per_atom": 86}, "notes_on_the_results": {"notes": ["The formation energy is relative to bcc Ba, double hcp La and ferromagnetic fcc Co (lower in r²SCAN than its usual form).", "The relaxed crystal is itself among the listed phases, one from Alexandria."]}, "run_times": {"relaxation_and_ground_state": ["The learned potential PET-OMat, first guess at the structure, which DFT may not use (4 atoms): 8 s on 4 vCPUs (AMD EPYC).", "r²SCAN single point, 5 runs: from 9 s (4 atoms, 243 k-points, light settings) to 22 s (8 atoms, 144 k-points, spin-polarised, light settings) on 4 vCPUs (AMD EPYC), summing to 74 s.", "r²SCAN single point, 3 runs (spin-polarised, light settings): from 16 s (8 atoms, 144 k-points) to 62 s (16 atoms, 72 k-points) on 16 vCPUs (AMD EPYC), summing to 1.7 min.", "r²SCAN relaxation (4 atoms, 243 k-points, spin-polarised, 5 steps): 39 s on 4 vCPUs (AMD EPYC).", "r²SCAN relaxation, 3 runs (spin-polarised): from 47 s (4 atoms, 1,792 k-points, 5 steps) to 69 s (8 atoms, 972 k-points, 4 steps) on 16 vCPUs (AMD EPYC), summing to 2.8 min.", "r²SCAN single point with band energies (4 atoms, 1,944 k-points, bands at 192 k-points, spin-polarised): 27 s on 16 vCPUs (AMD EPYC).", "Together these used 86 vCPU-minutes."]}}